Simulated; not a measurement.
{"formula": "Ta10Ga6C", "space_group": "P-31m", "property": "surface energy and work function", "of": {"face": "(1 0 -1 1)", "termination": "Ta, with TaGa at 0.60 Å beneath it as cut"}, "method": {"name": "r²SCAN on a slab", "program": "dft", "known_error": "In our r²SCAN tests, work functions were 0.2 eV too low on average and up to 0.7 (37 faces of 16 crystals), and five elements' mean surface energies within 21% of measurement; compounds' are untested."}, "notes": ["The surface stress is rough: in our test on one face of a metal, it went from 0.8 to 1.9 N/m with the mesh and the thickness.", "The cut parts a slightly buckled plane of atoms, and a face that ends in the whole plane can have very different values.", "The slab is bare and stoichiometric. A learned potential (PET-OMat) chose its cut and starting positions, from which r²SCAN relaxed it. A reconstruction may have been missed, and no other thickness was tried.", "The values leave out spin–orbit coupling."], "values": {"surface_energy_J_per_m2": 2.59, "work_function_eV": 3.92, "tensile_surface_stress_averaged_over_directions_N_per_m": 2.1, "outer_atoms_move_out_from_slab_middle_A": {"Ta": -0.45}}, "structure": {"cell": {"a": 7.682, "c": 5.259}, "sites": [["Ta", "2c", "1/3", "2/3", 0], ["Ta", "2d", "1/3", "2/3", 0.5], ["Ta", "6k", 0.2366, 0, 0.2494], ["Ga", "6k", 0.4013, 0, 0.7465], ["C", "1a", 0, 0, 0]], "relaxed_in": "r²SCAN", "starting_structure": "a guess, made by putting other elements into another crystal's structure, and relaxing or resizing it with learned potentials", "slab": {"atoms": 51, "thickness_A": 12.4, "surface_cell": {"a": 7.68, "b": 9.31, "gamma": 65.6}}}, "ground_state": {"method": "r²SCAN", "program": "dft", "energy_above_hull_meV_per_atom": 0, "magnetic_order": "none"}, "notes_on_the_results": {"notes": ["The cut breaks 27.6 Ta–Ga (2.68 to 2.93 Å), 27.6 Ta–Ta (2.63 to 3.28 Å) and 4.6 Ga–Ga (3.00 to 3.07 Å) bonds per nm², for the two new faces together.", "Another cut of this face gives 2.64 J/m²."]}, "run_times": {"this_property": ["The learned potential PET-OMat, first guess at the structure, which DFT may not use (17 atoms): 10 s on 4 vCPUs (Intel Xeon).", "The learned potential PET-OMat, screening and relaxations of candidate slabs, 3 runs (at most 112 atoms): from 63 s (1 face) to 2.9 min (13 faces) on 16 vCPUs, summing to 5.8 min.", "r²SCAN relaxation in a fixed cell, 5 runs (cell with vacuum): from 23 s (34 atoms, 25 k-points, 7 steps) to 4.6 min (102 atoms, 12 k-points, 8 steps) on 16 vCPUs (AMD EPYC), summing to 7.5 min.", "r²SCAN single point, 9 runs: from 19 s (17 atoms, 832 k-points) to 3.2 min (102 atoms, 24 k-points, cell with vacuum) on 16 vCPUs (AMD EPYC), summing to 12 min.", "Together these used 6.7 vCPU-hours.", "These runs were for 5 cuts of its faces together."]}}